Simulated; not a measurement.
{"formula": "Na2Y3AgSe6", "space_group": "C2/m", "property": "band gap", "method": {"name": "HSE06, without phonons or spin–orbit coupling, but for the values that name the coupling", "program": "dft", "known_error": "In our tests on 80 compounds of Cu or Ag, HSE06 missed the measured gap by 0.35 eV on average, and was usually too narrow."}, "notes": ["Coordinates of k are in the reciprocal axes of the conventional cell."], "structure": {"cell": {"a": 7.117, "b": 12.335, "c": 7.138, "beta": 109.44}, "sites": [["Na", "4g", 0, 0.333, 0], ["Ag", "2a", 0, 0, 0], ["Y", "2d", 0, 0.5, 0.5], ["Y", "4h", 0, 0.1663, 0.5], ["Se", "4i", 0.2443, 0, 0.738], ["Se", "8j", 0.2468, 0.3342, 0.7378]], "relaxed_in": "r²SCAN+rVV10", "starting_structure": "a calculated one from the Alexandria database"}, "values": {"band_gap_eV": 2.58, "gap_type": "indirect", "valence_top_at": "zone-boundary point k = (0, 0, 0.5)", "conduction_bottom_at": "zone-boundary point k = (0.5, 0.5, −0.5)", "least_direct_gap_eV": 2.77, "least_direct_gap_at": "zone-boundary point k = (0, 1, 0)", "band_gap_with_spin_orbit_eV": 2.5}, "ground_state": {"method": "r²SCAN+rVV10", "program": "dft", "energy_above_hull_meV_per_atom": 17, "band_gap_eV": 2.04, "magnetic_order": "none"}, "notes_on_the_results": {"notes": ["The gap with spin–orbit coupling is HSE06's, less the 0.08 eV that the coupling takes from the gap in r²SCAN on this structure."]}, "run_times": {"this_property": ["HSE06 single point with band energies (12 atoms, 36 k-points, bands at 6 k-points): 28 s on 16 vCPUs (Intel Xeon).", "r²SCAN single point, 2 runs (12 atoms): 10 s (36 k-points) and 28 s (135 k-points) on 4 vCPUs (Intel Xeon).", "r²SCAN single point with band energies (12 atoms, 36 k-points, bands at 80 k-points): 19 s on 16 vCPUs (AMD EPYC).", "r²SCAN single point with band energies (12 atoms, 36 k-points, bands at 49 k-points): 28 s on 4 vCPUs (Intel Xeon).", "r²SCAN+SOC single point with band energies (12 atoms, 36 k-points, with a search for the band edges over many further k-points): 19 s on 16 vCPUs (Intel Xeon).", "Together these used 22 vCPU-minutes.", "Of these, the runs added for a study of the band edges with spin–orbit coupling (methods run: r²SCAN, r²SCAN+SOC) used 15 vCPU-minutes.", "A calculation may also rest on runs that weren't added for it."]}}